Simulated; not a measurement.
{"formula": "VO(SeO4)", "space_group": "C2/c", "property": "altermagnetism and spin splitting", "method": {"name": "r²SCAN", "program": "dft", "known_error": "Its classing of a given order agreed with a second analysis for all 137 antiferromagnets in our tests, so it is as sure as the calculated order and structure."}, "notes": ["These values belong to the calculated collinear order, which may well not be the real one, and another order would have others.", "The remaining notes are on the crystal's structure and ground state.", "r²SCAN can choose the wrong magnetic order, or give one to a crystal that really has none."], "caution": "The crystal's structure or ground state is in some doubt; see the notes after the results.", "structure": {"cell": {"a": 7.436, "b": 7.559, "c": 7.055, "beta": 118.76}, "sites": [["V", "4a", 0, 0, 0], ["Se", "4e", 0, 0.3802, 0.25], ["O", "4e", 0, 0.9546, 0.25], ["O", "8f", 0.0149, 0.2602, 0.4523], ["O", "8f", 0.1955, 0.4832, 0.8413]], "relaxed_in": "r²SCAN", "starting_structure": "a calculated one from the Alexandria database"}, "values": {"is_altermagnet": false, "largest_spin_moment_within_a_sphere_μB": 0.78, "best_other_order_less_best_altermagnet_meV_per_magnetic_atom": -2.7}, "ground_state": {"method": "r²SCAN", "program": "dft", "energy_above_hull_meV_per_atom": 124, "magnetic_order": "antiferromagnetic"}, "notes_on_the_results": {"notes": ["In the calculated order, spins are parallel out to 3.53 Å, and opposed in all of the V–V pairs at 5.29 Å and in all at 5.30 Å. The real crystal's pattern can be another.", "It isn't an altermagnet, since a translation takes one spin's atoms to the other's, which makes the two spins' bands the same at every k-point. Of the orders that were searched, the best altermagnet lies 2.7 meV per V higher. That compares the best order of each sort on the structure and k-points of the search's rougher runs, and so leaves out what each gains by relaxing.", "The remaining notes are on the crystal's structure and ground state.", "Another structure of this formula, one built by analogy with a form of VSO₅, in space group Pnma, lies 27 meV per atom below the crystal.", "Without a U, the gap in r²SCAN of a compound with moments on an open d shell can be several times too narrow."]}}